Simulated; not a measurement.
{"formula": "BaPt2In", "space_group": "P6_3/mmc", "property": "electric field gradients and quadrupole couplings", "method": {"name": "r²SCAN", "program": "dft", "known_error": "These runs use's own PAW data, which differ from the ground state's."}, "notes": ["The gradients are for atoms at rest. Vzz is the tensor's principal value of largest size. A coupling is the size of eQVzz/h, for the isotope's tabulated quadrupole moment Q (Stone, IAEA, INDC(NDS)-0833, 2021).", "Spin–orbit coupling is left out, which can move the gradients at and beside Pt and In. In our tests it moved some heavy elements' by next to nothing, and Bi's in Bi₂Se₃ by over half.", "We haven't compared a gradient at Pt with measurement, so the known error doesn't cover it."], "caution": "Some of these results are doubtful; see the notes after them.", "structure": {"cell": {"a": 4.655, "c": 11.105}, "sites": [["Ba", "2c", "1/3", "2/3", 0.25], ["Pt", "4f", "1/3", "2/3", 0.5403], ["In", "2a", 0, 0, 0]], "relaxed_in": "r²SCAN", "starting_structure": "a calculated one from the Alexandria database"}, "values": {"sites": {"Ba": {"Vzz_1e21_V_per_m2": -15.5, "asymmetry": 0.0, "isotope": "137Ba", "quadrupole_coupling_size_MHz": 88.5, "highest_NQR_line_MHz": 44.3}, "Pt": {"Vzz_1e21_V_per_m2": 23.3, "asymmetry": 0.0, "Vzz_axis": "along c"}, "In": {"Vzz_1e21_V_per_m2": 21.4, "asymmetry": 0.0, "isotope": "115In", "quadrupole_coupling_size_MHz": 399, "highest_NQR_line_MHz": 66.4}}}, "ground_state": {"method": "r²SCAN", "program": "dft", "energy_above_hull_meV_per_atom": 37, "magnetic_order": "none"}, "notes_on_the_results": {"notes": ["By Löwdin's projections in the DFT code, Pt's d orbitals hold 9.15 electrons, and dxy + dx²−y² − (dxz + dyz)/2 − dz² is −0.13, with z along the axis of Vzz. These counts move charge from anions to cations, so they compare only between sites with like neighbours, and to about 0.03 electron. A positive imbalance makes Vzz more positive, but uneven p orbitals, which aren't counted, often outweigh it.", "The gradient at Pt is what is left of large parts that cancel.", "At Ba and In, a coarser mesh of k-points may change the gradient by up to a quarter, or by 0.04 × 10²¹ V/m² where it is small.", "The remaining notes are on the crystal's structure and ground state.", "Another structure of this formula, one from Alexandria in space group R-3m, lies 10 meV per atom below the crystal."]}, "run_times": {"this_property": ["r²SCAN single point with electric field gradients (8 atoms, 2,400 k-points): 61 s on 4 vCPUs (Intel Xeon).", "r²SCAN single point with electric field gradients on a coarser k-mesh as a check (8 atoms, 1,176 k-points): 41 s on 4 vCPUs (Intel Xeon).", "r²SCAN single point (8 atoms, 605 k-points): 27 s on 4 vCPUs (Intel Xeon).", "Together these used 8.6 vCPU-minutes."]}}